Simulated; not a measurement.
{"formula": "BiAlIrO6", "space_group": "P-31c", "property": "surface energy and work function", "of": {"face": "(0 0 0 1)", "termination": "half a plane of Bi, with 3 O at 1.41 Å beneath it as cut"}, "method": {"name": "r²SCAN on a slab", "program": "dft", "known_error": "In our r²SCAN tests on four faces of Fe and Ni, work functions were 0.25 to 1.0 eV too low, and Fe's mean surface energy matched measurement; other magnets' are untested."}, "notes": ["The slab was started in the crystal's magnetic order, and no other was tried at the face.", "The surface stress is rough: in our test on one face of a metal, it went from 0.8 to 1.9 N/m with the mesh and the thickness.", "The moments are sizes, for each element's outermost atoms, however deep those lie. Each is within a sphere whose radius is about 0.4 of its atom's shortest bond, so a change in that bond at the face changes the value by that alone.", "The cut leaves half of one plane on each side, and a face that ends in a whole plane can have very different values.", "The cut breaks 13.5 Bi–O (2.34 to 2.35 Å) bonds per nm², for the two new faces together.", "The slab is bare and stoichiometric. A learned potential (PET-OMat) chose its cut and starting positions, from which r²SCAN relaxed it. A reconstruction may have been missed, and no other thickness was tried.", "The values leave out spin–orbit coupling.", "The remaining notes are on the crystal's structure and ground state.", "The magnetic orders were compared without spin–orbit coupling, which is strong on Ir, and can change which is lowest.", "r²SCAN can choose the wrong magnetic order, or give one to a crystal that really has none."], "caution": "The crystal's structure or ground state is in some doubt; see the notes after the results.", "values": {"surface_energy_J_per_m2": 0.71, "work_function_eV": 4.72, "tensile_surface_stress_averaged_over_directions_N_per_m": -0.3, "outer_atoms_move_out_from_slab_middle_A": {"Bi": -0.37}, "moment_within_spheres_of_topmost_atoms_μB": {"Ir": 0.9}, "their_moment_within_spheres_in_the_crystal_μB": {"Ir": 1.01}}, "structure": {"cell": {"a": 5.059, "c": 9.834}, "sites": [["Bi", "2b", 0, 0, 0], ["Al", "2c", "1/3", "2/3", 0.25], ["Ir", "2d", "2/3", "1/3", 0.25], ["O", "12i", 0.0043, 0.3724, 0.1434]], "relaxed_in": "r²SCAN", "starting_structure": "a calculated one from the Alexandria database", "slab": {"atoms": 72, "thickness_A": 19.7, "surface_cell": {"a": 5.06, "b": 8.76, "gamma": 90.0}}}, "ground_state": {"method": "r²SCAN", "program": "dft", "energy_above_hull_meV_per_atom": 24, "magnetic_order": "antiferromagnetic"}, "notes_on_the_results": {"notes": ["The remaining notes are on the crystal's structure and ground state.", "Without a U, the gap in r²SCAN of a compound with moments on an open d shell can be several times too narrow."]}, "run_times": {"this_property": ["The learned potential PET-OMat, first guess at the structure, which DFT may not use (36 atoms): 12 s on 4 vCPUs (Intel Xeon).", "The learned potential PET-OMat, screening and relaxations of candidate slabs, 4 runs: from 2.0 min (at most 96 atoms, 1 face) to 15 min (at most 200 atoms, 9 faces) on 16 vCPUs (AMD EPYC), summing to 24 min.", "r²SCAN relaxation in a fixed cell, 4 runs (72 atoms, spin-polarised, cell with vacuum): from 3.7 min to 7.2 min (both of those: 32 k-points, 8 steps) on 16 vCPUs (AMD EPYC), summing to 21 min.", "r²SCAN single point, 7 runs (spin-polarised): from 81 s (36 atoms, 539 k-points) to 5.7 min (72 atoms, 66 k-points, cell with vacuum) on 16 vCPUs (AMD EPYC), summing to 25 min.", "r²SCAN single point with band energies (72 atoms, 66 k-points, bands at 22 k-points, spin-polarised, cell with vacuum): 5.7 min on 16 vCPUs (AMD EPYC).", "Together these used 20 vCPU-hours.", "These runs were for 4 cuts of its faces together."]}}